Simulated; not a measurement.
{"formula": "YHf3Rh4", "space_group": "R-3m", "property": "orbital make-up of the electronic states", "method": {"name": "r²SCAN, with Löwdin's projections of the states", "program": "our DFT code", "known_error": "In our tests on 61 crystals, our DFT code and VASP agreed within 0.05 eV on a centre and 1 point on a share nine times in ten, but another choice of orbitals often changes a share by 10 to 60% of itself, and typically moves a centre by 0.1 eV, or by 0.3 for an early metal's d and 0.7 for a metal's p."}, "notes": ["Our DFT code projects the states on free atoms' orbitals, made orthogonal by Löwdin's method, and our own script averages over energy, so counts and shares are approximate.", "A shell's centre is the mean energy of the middle 80% of its filled states, over all its element's atoms, and its marks are the means around their 10% and 90% points. Its count includes its share of the bonds, so a formally empty shell has one too.", "Energies are from the Fermi level, and states are counted down to −12 eV, or −17 for Y 4d and Hf 5d. A shell may have gaps between its marks, so its centre is a mean and needn't be a level. Weight in a distant band can pull a mark far out, and the centre too.", "Densities of states are of both spins, and are converged to about 5%, except beside narrow peaks and in dips. Those at the Fermi level are averaged over about 0.1 eV, so beside a steep edge they take in its tail.", "The rest of the states lies in shells that aren't named, such as most elements' outer s, or in no orbital, as between the atoms. Most metals' empty p shells aren't projected on, so their neighbours' counts and shares take in part of that weight.", "The d shell of Y is wide enough to take in part of the neighbours' states, so its weight in the filled states and at the Fermi level can be too high.", "These states are calculated without spin–orbit coupling, which would split Hf 5d."], "structure": {"cell": {"a": 4.523, "c": 25.137}, "sites": [["Y", "3a", 0, 0, 0], ["Hf", "3b", 0, 0, 0.5], ["Hf", "6c", 0, 0, 0.2461], ["Rh", "6c", 0, 0, 0.1321], ["Rh", "6c", 0, 0, 0.3963]], "relaxed_in": "r²SCAN", "starting_structure": "a calculated one from the Alexandria database"}, "values": {"filled_shells": {"Y 4d": {"electrons_per_atom": 2.0, "centre_eV": -2.07, "lower_mark_eV": -4.2, "upper_mark_eV": -0.3}, "Hf 5d": {"electrons_per_atom": 2.8, "centre_eV": -2.96, "lower_mark_eV": -4.8, "upper_mark_eV": -0.5}, "Rh 4d": {"electrons_per_atom": 8.3, "centre_eV": -2.96, "lower_mark_eV": -4.4, "upper_mark_eV": -1.5}}, "states_at_the_fermi_level_per_eV_per_atom": 0.44, "mean_states_per_eV_per_atom_in_ranges_from_the_fermi_level": {"−1.5 to 0 eV": 0.59, "−0.3 to 0 eV": 0.62, "0 to 0.3 eV": 0.41, "0 to 1.5 eV": 0.65}, "shares_at_the_fermi_level_percent": {"Hf 5d": 35, "Rh 4d": 29, "Y 4d": 10, "the rest": 26}, "states_at_the_fermi_level_per_eV_per_atom_of_its_element": {"Y 4d": 0.35, "Hf 5d": 0.42, "Rh 4d": 0.26}}, "ground_state": {"method": "r²SCAN", "program": "our DFT code", "energy_above_hull_meV_per_atom": 27, "magnetic_order": "none"}, "notes_on_the_results": {"notes": ["Within 1.5 eV of the Fermi level the density of states, per eV and atom and averaged over about 0.1 eV, is highest (1.34) at the upper end of that range. Within 1.5 eV of the Fermi level it is lowest (0.36) at −1.00 eV."]}, "run_times": {"this_property": ["Our DFT code, r²SCAN single point with density of states (8 atoms, 9×9×9 k-mesh, 17×17×17 k-mesh for the density of states): 36 s on 16 vCPUs (AMD EPYC)."]}}